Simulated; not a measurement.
{"formula": "LiYb(CO3)2", "space_group": "C2/c", "property": "magnetic ordering temperature, exchange couplings and magnons", "method": {"name": "r²SCAN fit to collinear orders' energies, with a classical Monte Carlo", "program": "The DFT code and UppASD 6.0.2", "known_error": "Our tests had too few crystals with such spins to give its error."}, "notes": ["These values belong to the calculated collinear order, which may well not be the real one, and another order would have others.", "The couplings are from the energies of collinear orders, with the relaxed crystal held. 16 runs were made, in cells of up to 40 atoms. The k-meshes have 48 to 105 points.", "The Curie–Weiss temperature is much rougher than an ordering temperature, and can have the wrong sign where couplings compete.", "With the same couplings, quantum spins S would have mean-field and Curie–Weiss temperatures (S + 1)/S times as large as these classical ones.", "The remaining notes are on the crystal's structure and ground state.", "r²SCAN binds trivalent Yb too weakly, by about 0.6 eV for each Yb atom beyond its usual error, and divalent YbCl₂ by 0.4, in our tests against measurement. It also puts Yb's filled 4f levels too high, which narrows the gap of a compound of divalent Yb or closes it.", "Beside the open 4f shell of trivalent Ce, Eu or Yb, the gap in r²SCAN usually opens at the 4f levels, and was 4 to 8 times too narrow in our tests on five oxides.", "r²SCAN can choose the wrong magnetic order, or give one to a crystal that really has none."], "caution": "Some of these results are doubtful; see the notes after them.", "values": {"neel_temperature_K": null}, "structure": {"cell": {"a": 9.585, "b": 7.551, "c": 6.675, "beta": 123.56}, "sites": [["Li", "4e", 0, 0.2484, 0.25], ["Yb", "4e", 0, 0.8089, 0.25], ["C", "8f", 0.2285, 0.4504, 0.6303], ["O", "8f", 0.1177, 0.3312, 0.5638], ["O", "8f", 0.1183, 0.0729, 0.1899], ["O", "8f", 0.1994, 0.4025, 0.0198]], "relaxed_in": "r²SCAN", "starting_structure": "a guess, made by putting other elements into another crystal's structure, and relaxing or resizing it with learned potentials"}, "ground_state": {"method": "r²SCAN", "program": "dft", "energy_above_hull_meV_per_atom": 0, "magnetic_order": "antiferromagnetic"}, "notes_on_the_results": {"notes": ["Because of the f moments of Yb, none of the figures below is given as a value.", "They are fitted to E = −Σ J e·e over pairs of unit vectors, so a positive J favours parallel spins. There are 7 couplings, out to 7.3 Å, which take in those of longer bonds. The fit misses the energies by 0.01 meV per spin, where those energies span 2.1 meV per spin. The spins are Yb 1.0 μB, by the orders' net moments. Spin–orbit coupling is left out, and the functional describes the f moments of Yb badly, so what follows may be far from the truth. One of the orders lies 0.15 meV per spin below the calculated order.", "The chief couplings in meV, each with the first atom's number of such neighbours and how their spins lie: Yb–Yb +0.24 (2 at 4.15 Å, opposed), −0.80 (2 at 4.41 Å, opposed), −0.01 (2 at 5.74 Å, opposed), +0.07 (4 at 6.10 Å, parallel), −0.02 (2 at 6.68 Å, parallel), +0.01 (4 at 6.81 Å, parallel), +0.01 (2 at 7.25 Å, opposed).", "All of one atom's couplings add up to: Yb +1.42 meV. In such a sum each counts as positive where it favours this order. In the model, parallel spins lie 1.1 meV per spin above this order, with the structure held.", "Cooled in UppASD, the model ends in another collinear order, 0.15 meV per spin below this order. That gain is 17.8% of the cooled state's energy. In that state the Yb–Yb pairs at 4.15 Å that are opposed in this order have a mean cosine of +1.00, and the Yb–Yb pairs at 6.10 Å that are parallel in this order have a mean cosine of −1.00.", "In a classical Monte Carlo (UppASD) the cooled state orders at 2.4 K, against 6.7 K in mean field. That state isn't the collinear order that was calculated. The Curie–Weiss temperature is −3.1 K for these classical spins."]}, "run_times": {"this_property": ["r²SCAN single point, 16 runs (spin-polarised): from 21 s (40 atoms, 48 k-points) to 88 s (40 atoms, 60 k-points) on 16 vCPUs, summing to 12 min.", "UppASD, classical Heisenberg Monte Carlo temperature scan with the model's ground state (2 spins and 18 couplings per cell, supercells of some thousands of spins): 25 s on 16 vCPUs (AMD EPYC).", "Together these used 3.3 vCPU-hours."]}}